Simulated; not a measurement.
{"formula": "RuS2", "space_group": "Pa-3", "property": "an insulator's quasiparticle gap, as photoemission measures it", "method": {"name": "G₀W₀, starting from the crystal as relaxed in r²SCAN", "program": "dft", "settings": {"start": "HSE06"}, "as_run": ["G₀W₀ from HSE06, by the DFT code, on the structure that r²SCAN relaxed in the DFT code, with the screening's full dependence on frequency and without spin–orbit coupling or phonons."], "by_quantity": ["band gap, least direct gap: G₀W₀ from HSE06"], "in_general": "One step of many-body perturbation theory corrects a starting functional's band edges for screened exchange and correlation. Excitons, phonons and spin–orbit coupling, which usually lower absorption edges, are left out. Started from r²SCAN it averaged 0.1 eV above 24 simple solids' measured gaps, and started from HSE06 0.3, scattering by 0.2. Those tests extrapolated the basis, where this calculation takes the DFT code's correction for it, and their errors needn't hold where compact d or f levels form a band edge. The DFT code calculates the quasiparticle levels. Our own scripts extrapolate them in k-points, apply the DFT code's correction for the incomplete basis, interpolate the corrections onto the crystal's denser bands, and for heavy atoms may estimate spin–orbit coupling from its effect in r²SCAN."}, "notes": ["G₀W₀ from HSE06, by the DFT code, on the structure that r²SCAN relaxed in the DFT code, with the screening's full dependence on frequency and without spin–orbit coupling or phonons."], "caution": "Some of these results are doubtful; see the notes after them.", "values": {"band_gap_by_G₀W₀_from_HSE06_in_eV": 1.55, "least_direct_gap_by_G₀W₀_from_HSE06_in_eV": 1.87, "excess_of_the_least_direct_gap_over_the_band_gap_by_G₀W₀_from_HSE06_in_eV": 0.32}, "structure": {"cell": {"a": 5.632}, "sites": [["Ru", "4a", 0, 0, 0], ["S", "8c", 0.3878, 0.3878, 0.3878]], "relaxed_in": "r²SCAN", "starting_structure": "a measured one from the Crystallography Open Database"}, "notes_on_the_results": {"notes": ["Band gap by G₀W₀: 1.55 eV, indirect, from a point near k = (0.45, 0, 0) to Γ. The least direct gap is 1.87 eV, at Γ. Here k is in the reciprocal axes of the conventional cell.", "In HSE06, G₀W₀'s two edge states lie 1.72 eV apart. With bare exact exchange in place of HSE06's exchange and correlation they would lie 7.5 eV apart, so screening takes back 6.0 eV. The quasiparticles' weights Z are 0.77 at the top and 0.81 at the bottom.", "Convergence: 54 k-points, with the screening and the empty bands cut off at 100 eV, give an unconverged 1.12 eV between the final edge states. Extrapolating the mesh, from 32 and 54 points, changes that by 0.00 eV. The DFT code's own correction for the incomplete basis, taken from two further runs on that finer mesh, one without it and one with it and with the program's own choice of bands and screening cutoff, changes those states' separation by +0.42 eV. An edge lies between the mesh's points, where the correction is interpolated. The numerical error is about ±0.25 eV, mostly from the basis. That error's share from the basis isn't measured for this crystal, but is taken as 40% of the correction, and at least 0.25 eV.", "The compact d levels of Ru converge very slowly with the basis in GW, so where they form a band edge, the gap rests on the DFT code's correction for that basis, and may be off by a few tenths of an eV. But its accuracy isn't established for Ru, where the error may be larger. Spin–orbit coupling changes r²SCAN's gap by under 0.02 eV."], "on_the_method": {"caveats": ["The compact d levels of Ru converge very slowly with the basis in GW, so where they form a band edge, the gap rests on the DFT code's correction for that basis, and may be off by a few tenths of an eV. But its accuracy isn't established for Ru, where the error may be larger.", "An edge lies between the mesh's points, where the correction is interpolated. The numerical error is about ±0.25 eV, mostly from the basis. That error's share from the basis isn't measured for this crystal, but is taken as 40% of the correction, and at least 0.25 eV."], "uncertainty_of_the_calculation": {"band gap": "0.25 eV"}}}, "run_times": {"this_calculation": ["G₀W₀@HSE06 quasiparticle energies with their ground state (12 atoms, 32 k-points, 462 bands, 100 eV screening cutoff): 6.9 min on 4 vCPUs (Intel Xeon).", "G₀W₀@HSE06 quasiparticle energies with their ground state (12 atoms, 54 k-points, 462 bands, 100 eV screening cutoff): 4.3 min on 16 vCPUs (AMD EPYC).", "G₀W₀@HSE06 quasiparticle energies without the basis correction, with their ground state (12 atoms, 54 k-points, 462 bands, 100 eV screening cutoff): 57 s on 4 vCPUs (Intel Xeon).", "G₀W₀@HSE06 quasiparticle energies with the basis correction, with their ground state (12 atoms, 54 k-points, 297 bands, 100 eV screening cutoff): 57 s on 4 vCPUs (Intel Xeon).", "r²SCAN single point with band energies, 2 runs (12 atoms, 128 k-points): 3 s (bands at 8 k-points) and 3 s (bands at 2 k-points) on 4 vCPUs (AMD EPYC).", "r²SCAN+SOC single point with band energies (12 atoms, 5×5×5 k-mesh, with a search for the band edges over many further k-points): 61 s on 16 vCPUs (AMD EPYC).", "Together these used 2.0 vCPU-hours."]}}